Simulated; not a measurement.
{"formula": "TaSeBr", "space_group": "C2/m", "property": "band gap", "method": {"name": "HSE06, without phonons or spin–orbit coupling, but for the values that name the coupling", "program": "dft", "known_error": "In our tests HSE06 closed several narrow gaps, of up to 0.3 eV, and an optical one of 0.75 eV. A zero can also be false where the real crystal has a lower symmetry."}, "notes": ["The calculation keeps the crystal's symmetry, so it could miss a gap that needs orbitals or charges to order, or atoms to pair."], "structure": {"cell": {"a": 14.409, "b": 3.397, "c": 6.243, "beta": 112.96}, "sites": [["Ta", "4i", 0.2452, 0, 0.3128], ["Se", "4i", 0.3928, 0, 0.7112], ["Br", "4i", 0.1418, 0, 0.8219]], "relaxed_in": "r²SCAN+rVV10", "starting_structure": "a guess, made by putting other elements into another crystal's structure, and relaxing or resizing it with learned potentials"}, "values": {"band_gap_eV": 0.0, "band_gap_with_spin_orbit_eV": 0.0}, "ground_state": {"method": "r²SCAN+rVV10", "program": "dft", "energy_above_hull_meV_per_atom": 18, "band_gap_eV": 0.0, "band_gap_with_spin_orbit_eV": 0.0, "magnetic_order": "none"}, "notes_on_the_results": {"notes": ["When HSE06 is made self-consistent with spin–orbit coupling, there is still no gap."]}, "run_times": {"this_property": ["HSE06 single point with band energies (6 atoms, 135 k-points, bands at 10 k-points): 14 s on 16 vCPUs (Intel Xeon).", "HSE06 single point (6 atoms, 135 k-points): 16 s on 16 vCPUs (Intel Xeon).", "r²SCAN+SOC single point with band energies (6 atoms, 200 k-points, with a search for the band edges over many further k-points): 20 s on 16 vCPUs (Intel Xeon).", "HSE06+SOC single point with band energies (6 atoms, 135 k-points, bands at 2 k-points): 4.7 min on 16 vCPUs (Intel Xeon).", "r²SCAN single point, 2 runs (6 atoms): 5 s (64 k-points) and 37 s (648 k-points) on 4 vCPUs.", "r²SCAN single point with band energies, 2 runs (6 atoms, 405 k-points): 15 s (bands at 414 k-points) and 20 s (bands at 1,588 k-points) on 16 vCPUs (Intel Xeon).", "r²SCAN single point with band energies, 2 runs (6 atoms, 405 k-points): 24 s (bands at 15 k-points) and 27 s (bands at 37 k-points) on 4 vCPUs (Intel Xeon).", "Together these used 1.7 vCPU-hours."]}}